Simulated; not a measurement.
{"formula": "C6H6N2O2S", "space_group": "P2_1/c", "property": "electric field gradients and quadrupole couplings", "method": {"name": "r²SCAN+rVV10", "program": "dft", "known_error": "In our tests on 74 crystals, 83 quadrupole couplings of various elements lay typically 10% from the measured ones, and within 25% four times in five, though small ones can be far off."}, "notes": ["The gradients are for atoms at rest. Vzz is the tensor's principal value of largest size. A coupling is the size of eQVzz/h, for the isotope's tabulated quadrupole moment Q (Stone, IAEA, INDC(NDS)-0833, 2021). A site's number counts its element's sites in the structure's order.", "Our tests had no ²H, and no ¹⁴N in a molecule. Where water or a CH₃, NH₃ or NH₄ group turns, a measured coupling is an average, and can be far smaller.", "The remaining notes are on the crystal's structure and ground state.", "In a crystal of molecules, the gap in r²SCAN+rVV10 was typically 35 to 45% narrower than by G₀W₀ in our tests."], "caution": "Some of these results are doubtful; see the notes after them.", "structure": {"cell": {"a": 8.012, "b": 9.707, "c": 9.903, "beta": 117.87}, "sites": [["C", "4e", 0.0104, 0.2055, 0.3308], ["C", "4e", 0.089, 0.7079, 0.8118], ["C", "4e", 0.2561, 0.5097, 0.6013], ["C", "4e", 0.3245, 0.118, 0.3119], ["C", "4e", 0.4282, 0.5236, 0.2107], ["C", "4e", 0.446, 0.5358, 0.6518], ["H", "4e", -0.0352, 0.2371, 0.4144], ["H", "4e", -0.0303, 0.0976, 0.3044], ["H", "4e", 0.1481, 0.5498, 0.4929], ["H", "4e", 0.3454, 0.6734, 0.9737], ["H", "4e", 0.2768, 0.509, 0.1619], ["H", "4e", 0.4944, 0.5976, 0.5864], ["O", "4e", -0.0134, 0.1288, 0.6384], ["O", "4e", 0.2726, 0.731, 0.8755], ["N", "4e", 0.193, 0.067, 0.1803], ["N", "4e", 0.4882, 0.6008, 0.1306], ["S", "4e", 0.2619, 0.2168, 0.4289]], "relaxed_in": "r²SCAN+rVV10", "starting_structure": "a measured one from the Crystallography Open Database"}, "values": {"sites": {"C1": {"Vzz_1e21_V_per_m2": 2.62, "asymmetry": 0.36}, "C2": {"Vzz_1e21_V_per_m2": 3.76, "asymmetry": 0.75}, "C3": {"Vzz_1e21_V_per_m2": 3.97, "asymmetry": 0.59}, "C4": {"Vzz_1e21_V_per_m2": 2.06, "asymmetry": 0.25}, "C5": {"Vzz_1e21_V_per_m2": 4.09, "asymmetry": 0.64}, "C6": {"Vzz_1e21_V_per_m2": 2.66, "asymmetry": 0.05}, "H1": {"Vzz_1e21_V_per_m2": 2.7, "asymmetry": 0.06, "isotope": "2H", "quadrupole_coupling_size_MHz": 0.187, "highest_NQR_line_MHz": 0.143}, "H2": {"Vzz_1e21_V_per_m2": 2.65, "asymmetry": 0.05, "isotope": "2H", "quadrupole_coupling_size_MHz": 0.183, "highest_NQR_line_MHz": 0.14}, "H3": {"Vzz_1e21_V_per_m2": 2.66, "asymmetry": 0.05, "isotope": "2H", "quadrupole_coupling_size_MHz": 0.184, "highest_NQR_line_MHz": 0.14}, "H4": {"Vzz_1e21_V_per_m2": 1.75, "asymmetry": 0.19, "isotope": "2H", "quadrupole_coupling_size_MHz": 0.121, "highest_NQR_line_MHz": 0.097}, "H5": {"Vzz_1e21_V_per_m2": 2.72, "asymmetry": 0.05, "isotope": "2H", "quadrupole_coupling_size_MHz": 0.188, "highest_NQR_line_MHz": 0.143}, "H6": {"Vzz_1e21_V_per_m2": 2.89, "asymmetry": 0.05, "isotope": "2H", "quadrupole_coupling_size_MHz": 0.199, "highest_NQR_line_MHz": 0.152}, "O1": {"Vzz_1e21_V_per_m2": -14.7, "asymmetry": 0.05, "isotope": "17O", "quadrupole_coupling_size_MHz": 9.09, "highest_NQR_line_MHz": 2.72}, "O2": {"Vzz_1e21_V_per_m2": 12.2, "asymmetry": 0.12, "isotope": "17O", "quadrupole_coupling_size_MHz": 7.57, "highest_NQR_line_MHz": 2.26}, "N1": {"Vzz_1e21_V_per_m2": -9.0, "asymmetry": 0.08, "Vzz_axis": "at 59° to its shortest bond (to C)", "isotope": "14N", "quadrupole_coupling_size_MHz": 4.45, "highest_NQR_line_MHz": 3.42}, "N2": {"Vzz_1e21_V_per_m2": -7.24, "asymmetry": 0.06, "Vzz_axis": "at 57° to its shortest bond (to C)", "isotope": "14N", "quadrupole_coupling_size_MHz": 3.58, "highest_NQR_line_MHz": 2.74}, "S": {"Vzz_1e21_V_per_m2": -21.8, "asymmetry": 0.88, "isotope": "33S", "quadrupole_coupling_size_MHz": 36.5, "highest_NQR_line_MHz": 20.5}}}, "ground_state": {"method": "r²SCAN+rVV10", "program": "dft", "energy_above_hull_meV_per_atom": 224, "magnetic_order": "none"}, "notes_on_the_results": {"notes": ["By Löwdin's projections, N1's p orbital along the axis of Vzz holds 1.61 electrons, and the two across it 1.16 each on average; N2's p orbital along the axis of Vzz holds 1.53 electrons, and the two across it 1.19 each on average. These counts move charge from anions to cations, so they compare only between sites with like neighbours, and to about 0.03 electron. In our tests such counts followed large changes of a gradient, but not always those of about 10%.", "Where the asymmetry is near 1, Vzz's sign and axis say little.", "The remaining notes are on the crystal's structure and ground state.", "Its volume ends 7% smaller than in the measured structure from which it began. The calculation leaves out thermal and zero-point expansion."]}, "run_times": {"this_property": ["r²SCAN+rVV10 single point with electric field gradients (68 atoms, 72 k-points): 25 s on 16 vCPUs (AMD EPYC).", "r²SCAN+rVV10 single point (68 atoms, 72 k-points): 23 s on 16 vCPUs (AMD EPYC).", "Together these used 13 vCPU-minutes."]}}